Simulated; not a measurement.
{"formula": "Fr2SiF6", "space_group": "Fm-3m", "property": "band gap", "method": {"name": "HSE06, without phonons or spin–orbit coupling, but for the values that name the coupling", "program": "dft"}, "notes": ["HSE06's band edges were sought on its k-mesh, at points where the ground state's bands lie at or near their edges, and where its own levels pointed to a narrower gap. So a place that symmetry doesn't fix is usually taken from those bands, and is only rough.", "The change that spin–orbit coupling makes to the gap is from HSE06 made self-consistent with it.", "Coordinates of k are in the reciprocal axes of the conventional cell.", "The remaining notes are on the crystal's structure and ground state.", "Nearly all the compounds of Fr from which the hull is built are copies of like elements' compounds, so a missing competing phase is likelier than usual."], "structure": {"cell": {"a": 9.085}, "sites": [["Fr", "8c", 0.25, 0.25, 0.25], ["Si", "4a", 0, 0, 0], ["F", "24e", 0.1871, 0, 0]], "relaxed_in": "r²SCAN", "starting_structure": "a guess, made by putting other elements into another crystal's structure, with its cell estimated from like compounds, by learned potentials and a fit to DFT's volumes"}, "values": {"band_gap_eV": 8.7, "gap_type": "indirect, but nearly direct", "valence_top_at": "near k = (0.67, 0.67, 0)", "conduction_bottom_at": "Γ", "least_direct_gap_eV": 8.73, "least_direct_gap_at": "Γ", "band_gap_with_spin_orbit_eV": 8.45, "gap_type_with_spin_orbit": "indirect", "least_direct_gap_with_spin_orbit_eV": 8.51}, "ground_state": {"method": "r²SCAN", "program": "dft", "energy_above_hull_meV_per_atom": 0, "band_gap_eV": 7.5, "band_gap_with_spin_orbit_eV": 7.43, "magnetic_order": "none"}, "notes_on_the_results": {"on_the_method": {"known_error": "In our tests on 19 halides to which it gave over 6 eV, HSE06 was 2 eV narrower than the measured gap on average."}}, "run_times": {"this_property": ["HSE06 single point with band energies, 2 runs (9 atoms, 3×3×3 k-mesh): 7 s (bands at 1 k-point) and 13 s (bands at 4 k-points) on 16 vCPUs (Intel Xeon).", "HSE06+SOC single point with band energies (9 atoms, 3×3×3 k-mesh, bands at 1 k-point): 2.3 min on 32 vCPUs (Intel Xeon).", "Together these used 80 vCPU-minutes."]}}